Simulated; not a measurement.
{"formula": "RbHg2I", "space_group": "Cmcm", "property": "relaxed structure and formation energy", "method": {"name": "r²SCAN+rVV10", "program": "our DFT code"}, "notes": ["The values with spin–orbit coupling rest on a further run, with no atom moved. All the others leave it out. In our tests on six compounds, our DFT code and VASP differed by 0.01 eV per atom on average in the coupling's effect on the formation energy.", "The hull is built from a list of measured and predicted phases of these elements, in the same method. Most of those were relaxed by a learned potential and then loosely by DFT, which in a few left the potential's cell as it was.", "A label such as Hg1 counts that element's sites, in the structure's order.", "The formation energy is relative to bcc Rb, solid Hg and solid I₂.", "Our list of phases has no other structure of this formula, so none was compared.", "The gap in r²SCAN+rVV10 is typically 20 to 30% too narrow, by our tests.", "With spin–orbit coupling a gap in r²SCAN+rVV10 is usually too narrow, so it needn't be nearer the real one than the gap without."], "values": {"formation_energy_eV_per_atom": -0.765, "energy_above_hull_meV_per_atom": 90, "cohesive_energy_eV_per_atom": 1.71, "band_gap_eV": 1.39, "gap_is_direct": false, "least_direct_gap_eV": 2.07, "density_g_per_cm3": 6.83, "volume_Å3_per_atom": 37.32, "magnetic_order": "none", "formation_energy_with_spin_orbit_eV_per_atom": -0.728, "band_gap_with_spin_orbit_eV": 1.29, "least_direct_gap_with_spin_orbit_eV": 1.89, "dimensions_of_bonding": 3, "is_polar": false, "nearest_neighbours_Å": {"Hg–Hg": 3.28, "Rb–I": 3.57}, "neighbours": {"Rb": "5 I (4 at 3.57 and 1 at 3.63 Å) and 4 Hg (2 at 3.87 and 2 at 3.88 Å)", "Hg1": "8 Hg (2 at 3.28, 2 at 3.29 and 4 at 3.57 Å) and 2 Rb at 3.88 Å", "Hg2": "8 Hg (2 at 3.29, 2 at 3.31 and 4 at 3.57 Å) and 2 Rb at 3.87 Å", "I": "5 Rb (4 at 3.57 and 1 at 3.63 Å) [IRb₅ square pyramid]"}, "lowest_mixture_of_other_formulas": [{"formula": "RbI", "space_group": "Fm-3m", "share_of_atoms": 0.5, "formation_energy_eV_per_atom": -1.71, "structure_is_from": "the Materials Project"}, {"formula": "Hg", "share_of_atoms": 0.5}], "energy_above_that_mixture_meV_per_atom": 90}, "structure": {"cell": {"a": 5.048, "b": 23.417, "c": 5.051}, "sites": [["Rb", "4c", 0, 0.1706, 0.25], ["Hg", "4c", 0, 0.5447, 0.25], ["Hg", "4c", 0, 0.9544, 0.25], ["I", "4c", 0, 0.3258, 0.25]], "relaxed_in": "r²SCAN+rVV10", "before_relaxation": {"source": "a calculated one from the Alexandria database", "space_group": "P2_1/m", "cell": {"a": 5.18, "b": 5.186, "c": 12.922, "beta": 101.37}, "sites": [["Rb", "2e", 0.1796, 0.25, 0.3551], ["Hg", "2e", 0.5455, 0.25, 0.0926], ["Hg", "2e", 0.9522, 0.25, 0.9053], ["I", "2e", 0.3219, 0.25, 0.6476]]}}, "notes_on_the_results": {"notes": ["DFT reaches this structure both by itself and after a learned potential has taken the relaxation's first steps. No distortion of lower symmetry was looked for, except any that an order of spins or orbitals brings, so the crystal may be unstable against one.", "The crystal's relaxation began in space group P2_1/m with 8 atoms in the primitive cell, and ended within 0.03 Å of the higher symmetry of space group Cmcm.", "The crystal's strongest bonds, judged by their lengths, formed layers before its relaxation, and now form a three-dimensional network. A bond that joins them, Rb–Hg, has shortened from 4.20 to 3.87 Å.", "No moments survive from a start with parallel spins.", "The band gap is indirect, from Γ to a point near k = (0.52, 0.1, 0.37). The least direct gap lies at Γ. Here k is in the reciprocal axes of the conventional cell."], "on_the_method": {"known_error": "On compounds with a large volume per atom in our tests, it missed measured formation enthalpies by 0.06 eV per atom and volumes by 1.7% on average. Its competing phases and elements may have used any of our builds. Put on one zero, their energies agreed within 0.13 meV per atom in nine of ten, but about one magnetic run in fifty ended in another state."}}, "run_times": {"relaxation_and_ground_state": ["The learned potential PET-MAD, first guess at the structure, which DFT may not use (8 atoms): 16 s on 4 vCPUs (AMD EPYC).", "Our DFT code, r²SCAN+rVV10 single point, 3 runs (8 atoms): from 12 s (24 k-points) to 24 s (40 k-points, spin-polarised) on 4 vCPUs (Intel Xeon), summing to 59 s.", "Our DFT code, r²SCAN+rVV10 relaxation, 2 runs (8 atoms): 5 s (40 k-points, 7 steps) and 18 s (140 k-points, 4 steps) on 16 vCPUs.", "Our DFT code, r²SCAN+rVV10 relaxation, 2 runs (8 atoms, 24 k-points): 10 s (2 steps) and 18 s (5 steps) on 4 vCPUs (Intel Xeon).", "Our DFT code, r²SCAN+rVV10 single point with band energies, 2 runs (8 atoms, 40 k-points): 5 s (bands at 92 k-points) and 13 s (bands at 56 k-points) on 16 vCPUs.", "Our DFT code, r²SCAN+rVV10 single point with band energies, 3 runs (8 atoms, 40 k-points): from 15 s (bands at 15 k-points) to 29 s (bands at 45 k-points) on 4 vCPUs (Intel Xeon), summing to 60 s.", "Our DFT code, r²SCAN+rVV10+SOC single point with band energies, 2 runs (8 atoms, 24 k-points): 5 s (bands at 14 k-points) and 19 s (with a search for the band edges over many further k-points) on 16 vCPUs.", "Together these used 28 vCPU-minutes."]}}